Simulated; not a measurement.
{"formula": "CoNiAs6", "space_group": "C2/m", "property": "a calculation that gave no result", "of": {"calculation": "a search for hops in a learned potential", "settings": {"ion": "As", "by": "interstitial"}}, "method": {"name": "a search for hops in a learned potential, for the crystal as relaxed in r²SCAN", "program": "UPET 0.3.1, and the DFT code"}, "notes": ["The remaining notes are on the crystal's structure and ground state.", "r²SCAN puts the magnetic metals Cr, Fe and Co too low in energy beside many of their compounds, so one that has been made can seem unstable, most of all where that element is among its competing phases."], "structure": {"cell": {"a": 11.658, "b": 8.264, "c": 8.266, "beta": 134.81}, "sites": [["Co", "4e", 0.25, 0.25, 0], ["Ni", "4f", 0.25, 0.25, 0.5], ["As", "4i", 0.1533, 0, 0.3038], ["As", "4i", 0.1583, 0, 0.0082], ["As", "8j", 0.0028, 0.3498, 0.847], ["As", "8j", 0.1504, 0.156, 0.6534]], "relaxed_in": "r²SCAN", "starting_structure": "a calculated one from the Alexandria database"}, "ground_state": {"method": "r²SCAN", "program": "dft", "energy_above_hull_meV_per_atom": 22, "magnetic_order": "none"}, "notes_on_the_results": {"notes": ["No barrier is given for interstitial As, since the search in the learned potential failed to reach the saddle of a hop that may decide the barrier, and a second search, in PET-OMat, gave no sound path either. So DFT had no sound path to calculate. The search ran in the learned potential PET-MAD, in a supercell of 64 atoms that repeats every 11.7 Å, with the crystal's lattice held. The interstitial and its saddles were then relaxed again in a cell of 320 atoms (16.5 Å), whose energies are given. The interstitial can rest in several forms. Form A is at (0.50, 0.00, 0.50), with 12 As at 3.05 to 3.09 Å, 4 Ni at 3.60 Å and 4 Co at 3.62 Å. Form B, which is 0.04 eV higher, is at (0.06, 0.44, 0.62), with 3 As at 2.56 Å and 1 Co at 2.59 Å. Form C, which is 0.07 eV higher, is at (0.44, 0.06, 0.50), with 3 As at 2.52 Å and 1 Ni at 2.63 Å. Form D, which is 0.75 eV higher, is spread out, with 3 As atoms off their sites in place of 2, whose sites span 3.19 Å. Form F, which is 1.26 eV higher, is spread out, with 3 As atoms off their sites in place of 2, whose sites span 2.58 Å. Form E is 1.09 eV higher. Energies are counted from the interstitial's lowest form. The interstitial's lowest hops are one from form A to form C, of 0.87 Å in the ab plane, with its saddle at 0.10 eV; one from form A to form B, of 0.84 Å along ⟨112⟩, at 0.12 eV; one from form B to form D, in which 3 atoms move, but not in step, by 1.98, 1.25 and 1.13 Å, at 0.75 eV; one from form D to form D, in which 2 atoms move together, by 1.13 and 1.13 Å, at 0.80 eV; one from form B to form D, in which 3 atoms move, but not in step, by 1.62, 1.25 and 1.13 Å, at 0.84 eV. Of 40 candidate hops, 17 were followed to a saddle. The search dropped 12 of the 40 beforehand, for lying over about 5 eV halfway or for sliding to another resting place. As the potential relaxes them, without DFT, the hops that it followed to a saddle cross the crystal along c at 1.26 eV, which is at best an upper limit. That figure doesn't count as a value. Halfway along, and roughly relaxed by the potential in the smaller cell, one hop whose saddle wasn't reached lies at 0.52 eV (though its saddle is probably over 1.09). The search broke down there, so that is no result. The search was then repeated with PET-OMat as the potential. As the potential relaxes them, without DFT, the hops that it followed to a saddle cross the crystal in the (2 0 −1) plane at 2.47 eV, which is at best an upper limit. That figure doesn't count as a value. As the potential relaxes it, a form of the interstitial has equivalent places 0.4 Å apart, which the search counts as one. No saddle was sought for the step between them, so if the path needs that step, the barrier may be higher. Halfway along, and roughly relaxed by the potential in the smaller cell, 2 hops whose saddles weren't reached lie at 0.02 eV (though its saddle is probably over 0.36) and 0.20 eV (though its saddle is probably over 0.36). The search broke down there, so that is no result. Every barrier, place, length and energy here, but the perfect crystal's, comes from structures that the learned potential relaxed and DFT didn't. Fixed settings of the search for hops, unless a run says otherwise: BFGS relaxes the defect's forms to 0.015 eV/Å or for 150 steps, whichever comes first. Each hop is first relaxed halfway along, in up to 5 of the roomiest ways past the atoms in between. Only hops that may bear on a barrier, and a few more, get a band, by one of those ways. Another way gets one only if its middle lies below that band's top, so a lower way can be missed. A band starts with 5 to 9 images between its ends, and has springs of 1 eV/Å² and the improved tangent. FIRE moves it to 0.3 eV/Å or for 25 steps, and then, with its top image climbing and looser limits for the others, to 0.04 eV/Å or for 80 steps. A band that passes a resting place is split there. A top image that hasn't settled is then moved on its own, by BFGS. A hop is given up if its ends relax to other places, if over 0.12 eV/Å is left on its top image, or if an atom jumps over 2.2 Å between images. In a larger cell BFGS relaxes each form and saddle to 0.01 eV/Å or for 110 steps, with a saddle kept from moving along its unstable mode, or along its band if none is found. It counts as lost there if its fastest atom's distance to one of its 4 nearest neighbours changes by over 0.3 Å. Any band still running 120 minutes into the search is stopped, and so is any relaxation at 180 minutes. Fixed settings of the denser bands in PET-MAD: up to 12 hops that still have no saddle, and may decide the easiest path or the barrier that was asked for, get such bands from two starts, and keep the lower. Those have 7 to 35 images between their ends, whatever number the run has set, and springs of 5 eV/Å². FIRE moves them whole for up to 250 steps, and only then do their top images climb, by BFGS. They are given up 220 minutes into the search, and in this potential the search's other two limits on time are 180 minutes longer than usual. Within one search, any second potential only recalculates the energies, with no atom moved, and its figures aren't given here."]}, "run_times": {"this_calculation": ["The learned potential PET-MAD, relaxations and nudged elastic bands for an interstitial's hops, then single points of the smaller cell in PET-OMat (65 atoms, at least 17 paths, minima and saddles relaxed again with 321 atoms): 3.6 h on 16 vCPUs (AMD EPYC).", "The learned potential PET-OMat, relaxations and nudged elastic bands for an interstitial's hops, then single points of the smaller cell in PET-MAD (65 atoms, at least 18 paths, minima and saddles relaxed again with 321 atoms): 2.1 h on 16 vCPUs (Intel Xeon).", "Together these used 92 vCPU-hours."]}}